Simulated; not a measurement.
{"formula": "YRu2RhGa4", "space_group": "R-3m", "property": "orbital make-up of the electronic states", "method": {"name": "r²SCAN, with Löwdin's projections of the states", "program": "our DFT code", "known_error": "In our tests on 61 crystals, our DFT code and VASP agreed within 0.05 eV on a centre and 1 point on a share nine times in ten, but another choice of orbitals often changes a share by 10 to 60% of itself, and typically moves a centre by 0.1 eV, or by 0.3 for an early metal's d and 0.7 for a metal's p."}, "notes": ["Our DFT code projects the states on free atoms' orbitals, made orthogonal by Löwdin's method, and our own script averages over energy, so counts and shares are approximate.", "A shell's centre is the mean energy of the middle 80% of its filled states, over all its element's atoms, and its marks are the means around their 10% and 90% points. Its count includes its share of the bonds, so a formally empty shell has one too.", "Energies are from the Fermi level, and states are counted down to −12 eV, or −17 for Y 4d, Ga 4s and Ga 4p. A shell may have gaps between its marks, so its centre is a mean and needn't be a level. Weight in a distant band can pull a mark far out, and the centre too.", "Densities of states are of both spins, and are converged to about 5%, except beside narrow peaks and in dips. Those at the Fermi level are averaged over about 0.1 eV, so beside a steep edge they take in its tail.", "The rest of the states lies in shells that aren't named, such as most elements' outer s, or in no orbital, as between the atoms. Most metals' empty p shells aren't projected on, so their neighbours' counts and shares take in part of that weight.", "The d shell of Y is wide enough to take in part of the neighbours' states, so its weight in the filled states and at the Fermi level can be too high."], "values": {"filled_shells": {"Y 4d": {"electrons_per_atom": 2.0, "centre_eV": -2.22, "lower_mark_eV": -6.5, "upper_mark_eV": -0.6}, "Ru 4d": {"electrons_per_atom": 7.5, "centre_eV": -2.03, "lower_mark_eV": -4.7, "upper_mark_eV": -0.7}, "Rh 4d": {"electrons_per_atom": 8.4, "centre_eV": -2.94, "lower_mark_eV": -5.5, "upper_mark_eV": -1.1}, "Ga 4s": {"electrons_per_atom": 1.0, "centre_eV": -7.13, "lower_mark_eV": -9.4, "upper_mark_eV": -3.3}, "Ga 4p": {"electrons_per_atom": 2.0, "centre_eV": -3.58, "lower_mark_eV": -7.8, "upper_mark_eV": -1.0}}, "states_at_the_fermi_level_per_eV_per_atom": 0.42, "mean_states_per_eV_per_atom_in_ranges_from_the_fermi_level": {"−1.5 to 0 eV": 0.84, "−0.3 to 0 eV": 0.38, "0 to 0.3 eV": 0.42, "0 to 1.5 eV": 0.42}, "shares_at_the_fermi_level_percent": {"Ru 4d": 47, "Ga 4p": 22, "Y 4d": 14, "Rh 4d": 8, "Ga 4s": 5, "the rest": 4}, "states_at_the_fermi_level_per_eV_per_atom_of_its_element": {"Y 4d": 0.47, "Ru 4d": 0.8, "Rh 4d": 0.27, "Ga 4s": 0.042, "Ga 4p": 0.19}}, "structure": {"cell": {"a": 4.208, "c": 25.311}, "sites": [["Y", "3a", 0, 0, 0], ["Ru", "6c", 0, 0, 0.2385], ["Rh", "3b", 0, 0, 0.5], ["Ga", "6c", 0, 0, 0.1315], ["Ga", "6c", 0, 0, 0.401]], "relaxed_in": "r²SCAN", "starting_structure": "a calculated one from the Alexandria database"}, "ground_state": {"method": "r²SCAN", "program": "our DFT code", "energy_above_hull_meV_per_atom": 75, "magnetic_order": "none"}, "notes_on_the_results": {"notes": ["Within 1.5 eV of the Fermi level the density of states, per eV and atom and averaged over about 0.1 eV, is highest (1.35) at −1.15 eV. It stays above half of that from −1.98 to −0.78 eV, which reaches beyond those 1.5 eV. Within 1.5 eV of the Fermi level it is lowest (0.34) at +0.50 eV."]}, "run_times": {"this_property": ["Our DFT code, r²SCAN single point with density of states (8 atoms, 10×10×10 k-mesh, 18×18×18 k-mesh for the density of states): 31 s on 16 vCPUs (AMD EPYC)."]}}